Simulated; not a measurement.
{"formula": "HfTiPd2Sn2", "space_group": "Pm", "property": "band gap under pressure", "method": {"name": "r²SCAN, from cells of slightly less and more volume with the shape and atoms relaxed, at 0 K", "program": "dft", "known_error": "In our tests of r²SCAN on nine mostly stiff crystals without moments, the gap's dE/d ln V was on average 1.0 eV from the measured one and its dE/dP 7 meV per GPa, though a soft crystal's error per GPa can be many times that."}, "notes": ["The slopes leave out spin–orbit coupling, which can change them.", "The remaining notes are on the crystal's structure and ground state.", "In an intermetallic compound, boride, carbide or silicide of a transition metal, the gap in r²SCAN can be too wide as well as too narrow."], "caution": "Some of these results are doubtful; see the notes after them.", "values": {"gap_slope_with_pressure_meV_per_GPa": 5.7, "gap_slope_with_log_volume_eV": -0.75, "least_direct_gap_slope_with_log_volume_eV": -0.7, "hydrostatic_bulk_modulus_GPa": 133}, "structure": {"cell": {"a": 8.839, "b": 4.422, "c": 13.256, "beta": 109.47}, "sites": [["Hf", "1a", 0, 0, 0], ["Hf", "1a", 0.2501, 0, 0.4982], ["Hf", "1a", 0.501, 0, 0], ["Hf", "1b", 0.1241, 0.5, 0.748], ["Ti", "1a", 0.7483, 0, 0.4971], ["Ti", "1b", 0.3759, 0.5, 0.2499], ["Ti", "1b", 0.6243, 0.5, 0.7471], ["Ti", "1b", 0.8748, 0.5, 0.25], ["Pd", "1a", 0.1864, 0, 0.8739], ["Pd", "1a", 0.4391, 0, 0.3722], ["Pd", "1a", 0.6873, 0, 0.8714], ["Pd", "1a", 0.9342, 0, 0.373], ["Pd", "1b", 0.0632, 0.5, 0.1283], ["Pd", "1b", 0.3157, 0.5, 0.6237], ["Pd", "1b", 0.5658, 0.5, 0.1279], ["Pd", "1b", 0.8083, 0.5, 0.6211], ["Sn", "1a", 0.1255, 0, 0.2506], ["Sn", "1a", 0.3783, 0, 0.7488], ["Sn", "1a", 0.6261, 0, 0.2508], ["Sn", "1a", 0.8693, 0, 0.7449], ["Sn", "1b", 0.2517, 0.5, 0.0028], ["Sn", "1b", 0.5021, 0.5, 0.4963], ["Sn", "1b", 0.7501, 0.5, 0.9988], ["Sn", "1b", 0.9952, 0.5, 0.4968]], "relaxed_in": "r²SCAN", "starting_structure": "a calculated one from the Open Quantum Materials Database"}, "ground_state": {"method": "r²SCAN", "program": "dft", "energy_above_hull_meV_per_atom": 6, "band_gap_eV": 0.52, "band_gap_with_spin_orbit_eV": 0.49, "magnetic_order": "none"}, "notes_on_the_results": {"notes": ["With 2% less and more volume (steps of 0.02 in ln V), and the shape and atoms relaxed, the pressure changes by +2.78 and −2.53 GPa, which is a bulk modulus of 133 GPa. Each 1% of volume changes a by 0.33%, b by 0.33% and c by 0.34%, and the angles too.", "The r²SCAN gap changes by +15 meV when squeezed and by −15 meV when stretched, so dE/d ln V is −0.75 eV and dE/dP is 5.7 meV per GPa.", "The least direct gap changes by +14 meV when squeezed and by −14 meV when stretched, so its dE/d ln V is −0.70 eV and its dE/dP is 5.3 meV per GPa.", "A slope of under 1 eV in the volume is within the method's error, so even its sign is unsure."]}, "run_times": {"this_property": ["r²SCAN relaxation in a fixed cell, 7 runs (24 atoms, 72 k-points): from 31 s (1 step) to 2.4 min (4 steps) on 16 vCPUs, summing to 8.1 min.", "r²SCAN single point with band energies, 3 runs (24 atoms, 48 k-points, bands at 30 k-points): 21 to 50 s each on 16 vCPUs, summing to 95 s.", "Together these used 2.6 vCPU-hours."]}}